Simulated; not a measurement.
{"material": "amorphous SiO₂/largely crystalline HfO₂ with an oxide layer of 75% In and 25% Ca", "family": "dipole layers between amorphous silica and largely crystalline hafnia", "design": {"dopant": "Ca", "codopant": "In", "share": 75}, "added_cations_1e14_per_cm2": {"Ca": 1.81, "In": 5.44}, "method": "Learned potentials made this structure. NEP89 quenched the two films, and PET-MAD relaxed them, and then, with every mass set to 25 u, melted the middle of the stack at 5000 K, held it at 3200 K for 4.5 ps, cooled it to 1400 K in 9 ps and then to 100 K, and relaxed it. r²SCAN at 500 eV (PAW, Γ point, dipole correction) then relaxed it for up to 12 steps, towards 0.12 eV/Å. Atoms tagged 0 stayed where the potentials put them, and those tagged 2 moved as one body. The undoped stacks' and crystalline oxides' values were calculated beforehand in the DFT code, with the same PAW files. A threshold shift is the vacuum step of a blank, which is the same stack with a layer of HfO₂, less this stack's.", "check_against_measurements": "This method missed its check: for six elements, differences between mean shifts were 0.32 V off, where 0.25 was allowed and predicting no change gives 0.44. That supports a large change's direction, and not its size. The other quantities are unchecked. No measured shift was compared for Ca. No measured shift was compared for In.", "limits": "There is no silicon channel, gate metal or fixed charge, and the layer was put at the interface by hand. The potentials have no explicit long-range electrostatics. PET-MAD's energies favour large dipoles more than r²SCAN's do, so it probably exaggerates differences between layers. The slab's free faces can set its gap. The melt's height is fixed by an assumed volume for each oxide, which the added thickness mostly repeats.", "note": "This is one small glass. Its step scatters from glass to glass by 0.6 to 1.2 V, depending on the layer, so only the mean of many is a prediction. A state's shares are as the DFT code divides it among the atoms, and another division would give other shares.", "zero_of_the_shifts": "The blank only adds HfO₂ to HfO₂, which should shift nothing, yet its vacuum step lies 0.26 ± 0.05 V from that of the stack with no layer, for an unknown cause. So the zero of these shifts is unsure by about that much, and those from the blank were mostly more negative than the measured ones.", "threshold_shift_of_all_cells_V": {"mean": -0.485, "standard_error": 0.079, "cells": 127, "mean_from_the_stack_with_no_layer": -0.219}, "r2SCAN": {"vacuum_step_hafnia_less_silica_eV": 0.9, "slab_gap_eV": 2.329, "highest_filled_state_shares": {"Si": 0.0, "O": 0.96, "Hf": 0.04, "In": 0.0, "Ca": 0.0}, "lowest_empty_state_shares": {"Si": 0.19, "O": 0.6, "Hf": 0.01, "In": 0.19, "Ca": 0.01}, "threshold_shift_V": -2.695, "largest_force_left_eV_per_angstrom": 0.029, "dopants": {"Ca": {"effective_coordination_number": 5.02, "oxygen_bond_angstrom": 2.364, "share_of_its_oxygens_on_Si": 0.8, "share_of_its_oxygens_on_Hf": 0.3}, "In": {"effective_coordination_number": 4.63, "oxygen_bond_angstrom": 2.119, "share_of_its_oxygens_on_Si": 0.57, "share_of_its_oxygens_on_Hf": 0.48}}, "Si_O_Si_bridges": 39, "oxygens_on_one_Si": 17, "O_O_bonds": 0}, "structure_from_the_learned_potentials": {"cell_angstrom": [10.5, 10.5, 29.0], "elements": "Si O O Si O O Si O O O O O O O O O O O Si Si O Si O O O O Si Si O O Si O O Si Si O Si O Si Si O O O O Si Si O O O O O O O Si Si O O O Si Si Si O O Si O O O Si O O O Si O O O O Hf O O O O Hf O O O O Hf O O O O O O Hf O Hf O O Hf O O O O Hf Hf Hf Hf Hf O Hf Hf Hf Hf O Hf Hf Hf O Hf O O O O Hf O Hf O O O O O O O O O O Hf O O Hf O Hf O O In O In O O O O In O Ca O O O In In O O In Ca", "tags": "0010011010001101100100001001101110110010011110000110110111001001011101011112112111121122221212222122122211212111212211221112211122121222112221121111111111111111111", "positions_angstrom": [[9.808, 4.388, 6.144], [6.827, 3.411, 7.938], [4.919, 0.583, 14.777], [0.954, 9.727, 6.592], [6.502, 7.398, 5.596], [5.039, 6.685, 9.926], [3.047, 4.517, 9.351], [2.878, 5.903, 8.5], [8.451, 7.93, 9.901], [0.759, 0.532, 5.606], [5.803, 4.938, 6.148], [9.678, 7.114, 7.6], [5.492, 5.499, 12.538], [9.288, 9.635, 17.683], [9.866, 4.404, 7.759], [2.966, 8.171, 9.583], [6.45, 1.464, 12.678], [4.779, 7.23, 7.433], [6.358, 0.833, 6.58], [6.05, 0.81, 11.246], [8.28, 4.0, 5.75], [10.03, 7.358, 6.036], [0.396, 3.266, 5.651], [7.738, 0.859, 7.478], [6.154, 4.421, 10.352], [0.888, 8.255, 5.91], [6.811, 3.658, 6.342], [8.488, 9.489, 10.663], [3.605, 7.58, 12.14], [4.859, 0.7, 7.296], [0.098, 4.448, 9.142], [2.158, 9.84, 11.323], [5.348, 3.304, 14.191], [3.263, 0.778, 7.73], [5.838, 3.296, 9.235], [3.509, 4.847, 10.888], [3.914, 7.117, 8.776], [10.159, 9.804, 7.614], [3.067, 0.632, 10.917], [6.037, 6.415, 6.791], [4.265, 3.652, 8.757], [7.131, 1.713, 15.335], [2.528, 1.932, 11.678], [1.56, 3.838, 9.251], [5.06, 5.451, 10.986], [0.844, 1.93, 6.456], [7.196, 6.24, 7.95], [6.655, 10.052, 5.598], [10.175, 5.834, 5.47], [4.104, 8.243, 16.101], [9.864, 5.898, 13.764], [2.39, 1.992, 7.019], [9.265, 9.074, 11.988], [0.997, 0.516, 15.669], [7.415, 8.677, 5.993], [6.989, 10.023, 10.93], [9.836, 5.033, 10.323], [3.1, 0.925, 9.317], [9.21, 0.554, 8.125], [8.287, 7.394, 8.368], [5.944, 1.712, 14.226], [6.299, 2.237, 5.735], [8.869, 8.301, 5.348], [2.472, 8.242, 11.185], [10.222, 1.77, 7.656], [6.815, 5.611, 14.859], [6.071, 1.874, 9.986], [5.581, 4.928, 14.076], [7.6, 8.695, 7.635], [9.109, 0.167, 9.702], [2.43, 9.941, 7.26], [0.134, 4.504, 14.166], [2.638, 0.365, 19.97], [8.242, 3.098, 17.771], [6.902, 8.122, 19.434], [6.328, 9.172, 23.64], [4.738, 4.438, 19.153], [1.661, 7.963, 18.622], [2.83, 9.175, 23.642], [5.856, 2.698, 19.28], [10.159, 4.372, 15.724], [5.817, 6.811, 16.316], [4.572, 1.283, 17.416], [4.575, 6.769, 21.638], [1.862, 1.924, 15.513], [5.162, 4.073, 17.19], [4.573, 2.772, 23.214], [9.826, 6.733, 23.599], [1.076, 9.494, 21.829], [2.826, 3.92, 23.652], [6.21, 5.589, 19.984], [6.324, 1.479, 23.585], [9.942, 1.025, 15.831], [2.827, 0.109, 22.108], [1.069, 1.524, 21.629], [6.328, 0.11, 22.112], [4.572, 1.519, 21.628], [1.069, 0.018, 14.069], [9.828, 0.114, 22.115], [9.828, 9.177, 23.647], [9.864, 5.438, 20.036], [4.578, 9.492, 21.823], [8.077, 1.523, 21.633], [4.578, 8.026, 23.218], [1.516, 2.199, 19.692], [8.029, 9.867, 19.337], [1.074, 2.772, 23.219], [1.114, 5.827, 18.939], [6.321, 3.92, 23.642], [0.466, 9.646, 18.716], [8.462, 6.626, 19.221], [6.502, 2.454, 17.354], [8.079, 8.026, 23.219], [7.522, 6.439, 17.294], [6.325, 5.36, 22.118], [2.825, 5.361, 22.124], [5.02, 7.68, 19.641], [6.966, 0.266, 17.56], [1.077, 8.028, 23.224], [9.825, 1.481, 23.589], [1.561, 7.581, 14.778], [0.899, 3.788, 18.543], [6.566, 8.68, 15.977], [9.827, 5.363, 22.125], [8.08, 6.772, 21.637], [2.284, 7.751, 16.659], [9.782, 0.247, 20.025], [6.302, 0.157, 20.088], [8.077, 4.246, 21.832], [8.081, 9.494, 21.826], [10.028, 6.473, 17.74], [2.827, 6.733, 23.595], [4.539, 9.36, 18.58], [2.822, 1.478, 23.58], [1.076, 4.247, 21.837], [6.33, 6.73, 23.589], [5.106, 10.002, 16.584], [0.8, 1.203, 18.165], [4.572, 4.243, 21.827], [8.075, 2.774, 23.219], [9.824, 3.923, 23.651], [4.554, 1.006, 19.425], [2.973, 5.445, 19.915], [1.073, 6.774, 21.641], [8.299, 10.109, 15.92], [10.317, 3.212, 13.255], [9.126, 6.418, 15.846], [1.094, 7.534, 11.785], [4.326, 5.674, 14.865], [4.767, 6.548, 18.072], [1.433, 9.755, 16.633], [10.099, 2.791, 17.126], [9.46, 8.282, 19.667], [9.439, 6.651, 11.7], [3.347, 2.82, 19.41], [9.226, 8.427, 14.979], [2.172, 5.818, 17.105], [1.458, 2.026, 13.356], [0.214, 8.699, 13.544], [1.808, 4.613, 14.077], [4.564, 0.226, 11.355], [2.74, 6.401, 13.552], [3.048, 3.917, 16.123]]}, "structure_after_r2SCAN": {"cell_angstrom": [10.5, 10.5, 29.0], "elements": "Si O O Si O O Si O O O O O O O O O O O Si Si O Si O O O O Si Si O O Si O O Si Si O Si O Si Si O O O O Si Si O O O O O O O Si Si O O O Si Si Si O O Si O O O Si O O O Si O O O O Hf O O O O Hf O O O O Hf O O O O O O Hf O Hf O O Hf O O O O Hf Hf Hf Hf Hf O Hf Hf Hf Hf O Hf Hf Hf O Hf O O O O Hf O Hf O O O O O O O O O O Hf O O Hf O Hf O O In O In O O O O In O Ca O O O In In O O In Ca", "tags": "0010011010001101100100001001101110110010011110000110110111001001011101011112112111121122221212222122122211212111212211221112211122121222112221121111111111111111111", "positions_angstrom": [[9.808, 4.388, 6.144], [6.827, 3.411, 7.938], [5.003, 1.09, 14.585], [0.954, 9.727, 6.592], [6.502, 7.398, 5.596], [5.077, 6.725, 9.866], [3.061, 4.531, 9.382], [2.878, 5.903, 8.5], [8.413, 8.004, 9.88], [0.759, 0.532, 5.606], [5.803, 4.938, 6.148], [9.678, 7.114, 7.6], [5.659, 5.827, 12.408], [9.436, 10.358, 17.491], [9.866, 4.404, 7.759], [2.997, 8.257, 9.47], [6.535, 1.797, 12.509], [4.779, 7.23, 7.433], [6.358, 0.833, 6.58], [6.053, 0.93, 11.237], [8.28, 4.0, 5.75], [10.03, 7.358, 6.036], [0.396, 3.266, 5.651], [7.738, 0.859, 7.478], [6.17, 4.428, 10.337], [0.888, 8.255, 5.91], [6.811, 3.658, 6.342], [8.446, 9.564, 10.643], [3.699, 7.861, 11.994], [4.859, 0.7, 7.296], [0.094, 4.523, 9.145], [2.146, 10.012, 11.216], [5.523, 3.758, 14.054], [3.263, 0.778, 7.73], [5.834, 3.31, 9.224], [3.577, 4.914, 10.889], [3.914, 7.117, 8.776], [10.159, 9.804, 7.614], [3.08, 0.802, 10.908], [6.037, 6.415, 6.791], [4.265, 3.652, 8.757], [7.3, 2.18, 15.096], [2.532, 2.172, 11.507], [1.547, 3.9, 9.295], [5.128, 5.524, 10.943], [0.844, 1.93, 6.456], [7.196, 6.24, 7.95], [6.655, 10.052, 5.598], [10.175, 5.834, 5.47], [4.264, 8.838, 15.905], [10.049, 6.432, 13.727], [2.39, 1.992, 7.019], [9.315, 9.198, 11.908], [1.107, 1.049, 15.446], [7.415, 8.677, 5.993], [6.963, 10.104, 10.973], [9.806, 5.233, 10.232], [3.172, 0.976, 9.296], [9.21, 0.554, 8.125], [8.287, 7.394, 8.368], [6.069, 2.163, 14.049], [6.299, 2.237, 5.735], [8.869, 8.301, 5.348], [2.511, 8.421, 11.064], [10.222, 1.77, 7.656], [6.974, 6.118, 14.707], [6.068, 1.864, 9.888], [5.739, 5.381, 13.987], [7.6, 8.695, 7.635], [9.076, 0.238, 9.692], [2.43, 9.941, 7.26], [0.269, 5.002, 14.084], [2.832, 1.111, 19.741], [8.375, 3.719, 17.525], [7.087, 8.893, 19.182], [6.525, 9.972, 23.404], [4.926, 5.186, 18.95], [1.87, 8.611, 18.446], [3.027, 9.975, 23.406], [6.022, 3.427, 19.019], [10.314, 4.882, 15.627], [5.96, 7.383, 16.145], [4.747, 1.98, 17.151], [4.772, 7.57, 21.402], [2.035, 2.41, 15.275], [5.352, 4.824, 16.962], [4.77, 3.572, 22.978], [10.024, 7.533, 23.363], [1.274, 10.294, 21.593], [3.024, 4.72, 23.416], [6.412, 6.361, 19.755], [6.521, 2.279, 23.349], [10.079, 1.617, 15.586], [3.024, 0.909, 21.873], [1.266, 2.324, 21.393], [6.526, 0.91, 21.876], [4.77, 2.319, 21.393], [1.138, 0.524, 13.85], [10.025, 0.914, 21.879], [10.025, 9.977, 23.411], [10.03, 6.193, 19.809], [4.775, 10.292, 21.587], [8.274, 2.323, 21.397], [4.776, 8.826, 22.983], [1.688, 2.875, 19.433], [8.21, 10.648, 19.14], [1.271, 3.572, 22.983], [1.287, 6.498, 18.753], [6.519, 4.72, 23.406], [0.628, 10.279, 18.518], [8.627, 7.39, 19.033], [6.628, 3.145, 17.101], [8.277, 8.826, 22.984], [7.672, 7.059, 17.127], [6.522, 6.16, 21.882], [3.022, 6.161, 21.889], [5.215, 8.425, 19.443], [7.097, 0.929, 17.358], [1.274, 8.828, 22.988], [10.022, 2.281, 23.354], [1.732, 8.128, 14.598], [1.033, 4.457, 18.328], [6.716, 9.27, 15.807], [10.024, 6.163, 21.89], [8.277, 7.572, 21.401], [2.449, 8.359, 16.489], [10.011, 1.032, 19.773], [6.471, 0.92, 19.853], [8.275, 5.046, 21.596], [8.278, 10.295, 21.591], [10.224, 7.238, 17.538], [3.024, 7.533, 23.359], [4.686, 10.08, 18.376], [3.02, 2.278, 23.344], [1.273, 5.047, 21.601], [6.527, 7.53, 23.354], [5.272, 10.606, 16.414], [1.036, 1.844, 17.879], [4.769, 5.043, 21.591], [8.272, 3.574, 22.983], [10.021, 4.723, 23.415], [4.73, 1.744, 19.184], [3.159, 6.173, 19.699], [1.27, 7.574, 21.405], [8.426, 10.703, 15.724], [10.41, 3.793, 13.07], [9.282, 7.019, 15.714], [1.163, 7.703, 11.637], [4.477, 6.151, 14.718], [4.917, 7.258, 17.897], [1.533, 10.304, 16.422], [10.229, 3.307, 16.976], [9.658, 9.045, 19.484], [9.549, 6.853, 11.656], [3.499, 3.561, 19.05], [9.361, 8.997, 14.842], [2.343, 6.43, 16.907], [1.547, 2.578, 13.202], [0.335, 9.144, 13.403], [1.942, 5.023, 13.978], [4.552, 0.411, 11.438], [2.865, 6.813, 13.509], [3.119, 4.373, 16.164]]}, "run_times": ["melt and quench of 2 cells with the learned potential PET-MAD, 64 runs (163 atoms): 2,152 to 5,158 s each on 4 vCPUs (AMD EPYC, Intel Xeon).", "r²SCAN relaxation, 127 runs (163 atoms): 127 to 1,056 s each on 16 vCPUs (AMD EPYC, Intel Xeon).", "HSE06 single point, 4 runs (163 atoms): 449 to 488 s each on 16 vCPUs (AMD EPYC)."]}